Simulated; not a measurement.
{"formula": "Ba4PaIr3O12", "space_group": "R-3m", "property": "spin–orbit splittings at the band edges", "method": {"name": "r²SCAN with spin–orbit coupling", "program": "dft", "known_error": "In our tests on 11 semiconductors with no atom heavier than tellurium, r²SCAN's split-off energies were typically 5% under the measured ones (in Carrier and Wei, arXiv:cond-mat/0403409), while its gaps are usually too narrow, and its spin splittings have had only one test against measurement (Sakano et al., arXiv:1205.3005)."}, "notes": ["The bands, and so the gap, were made self-consistent with spin–orbit coupling, with no atom moved.", "The crystal has an inversion, which with time reversal keeps every level twofold, so no band's spins are split.", "Coordinates of k are in the reciprocal axes of the conventional cell.", "The remaining notes are on the crystal's structure and ground state.", "Few compounds of Pa have been made, so a missing competing phase is likelier than usual.", "Where empty 5f levels set the gap, that in r²SCAN can be far narrower than a hybrid functional's, and we haven't tested it against measurement."], "values": {"r²SCAN_gap_without_the_coupling_eV": 0.77, "r²SCAN_gap_with_the_coupling_eV": 0.81, "valence_top_at": "zone-boundary point k = (0, 0.5, 1)", "conduction_bottom_at": "Γ", "valence_spin_splitting_meV": 0, "valence_spin_splitting_coefficient_α_eV_Å": 0, "conduction_spin_splitting_meV": 0, "conduction_spin_splitting_coefficient_α_eV_Å": 0}, "structure": {"cell": {"a": 5.891, "c": 29.408}, "sites": [["Ba", "6c", 0, 0, 0.1327], ["Ba", "6c", 0, 0, 0.2797], ["Pa", "3a", 0, 0, 0], ["Ir", "3b", 0, 0, 0.5], ["Ir", "6c", 0, 0, 0.415], ["O", "18h", 0.1592, 0.8408, 0.4582], ["O", "18h", 0.1615, 0.8385, 0.6241]], "relaxed_in": "r²SCAN", "starting_structure": "a guess, made by putting other elements into another crystal's structure, and relaxing or resizing it with learned potentials"}, "ground_state": {"method": "r²SCAN", "program": "dft", "energy_above_hull_meV_per_atom": 0, "magnetic_order": "none"}, "notes_on_the_results": {"notes": ["Without the coupling, neither edge is a threefold level that lies clear of the other bands, so no split-off energy is given.", "The remaining notes are on the crystal's structure and ground state.", "The crystal's relaxation began in space group C2/m with 20 atoms in the primitive cell, and ended within 0.03 Å of the higher symmetry of space group R-3m."]}, "run_times": {"this_property": ["r²SCAN+SOC single point with band energies (20 atoms, 64 k-points, with a search for the band edges over many further k-points): 24 s on 16 vCPUs (AMD EPYC)."]}}